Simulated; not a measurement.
{"formula": "Ta2FePt", "space_group": "P4/mmm", "property": "magnetic ground state among collinear orders", "method": {"name": "r²SCAN", "program": "dft", "known_error": "On metals of V to Ni other than oxides and halides in our tests, it told rightly whether a magnet has a net moment or is an antiferromagnet in 82 of 96, made strong magnets' net moments 14% too large on average, and gave moments to 13 of 22 that have no magnetic order. Its competing phases and elements may have used any of our builds. Put on one zero, their energies agreed within 0.13 meV per atom in nine of ten, but about one magnetic run in fifty ended in another state."}, "notes": ["The moments are spins alone, and a site's is that within a sphere whose radius is about 0.4 of its atom's shortest bond.", "The values with spin–orbit coupling rest on a further run, with no atom moved and the spins started along c. All the others leave it out.", "r²SCAN puts the magnetic metals Cr, Fe and Co too low in energy beside many of their compounds, so one that has been made can seem unstable, most of all where that element is among its competing phases.", "Plain r²SCAN's moments in the antiferromagnetic metals that we tested were about right where the measured ones are large, but 1 to 2 μB too high where those are about 2 μB or less. Plain r²SCAN also gives moments, small or large, to many metals that have no magnetic order."], "caution": "Some of these results are doubtful; see the notes after them.", "structure": {"cell": {"a": 2.868, "c": 7.431}, "sites": [["Ta", "2g", 0, 0, 0.2256], ["Fe", "1c", 0.5, 0.5, 0], ["Pt", "1d", 0.5, 0.5, 0.5]], "relaxed_in": "r²SCAN", "starting_structure": "a calculated one from the Alexandria database"}, "values": {"magnetic_order": "antiferromagnetic", "kind_of_order_is_decided_in_this_method": true, "net_moment_μB_per_formula_unit": 0.0, "site_moments_μB": {"Fe": [1.63, -1.63], "Pt": [0.05, -0.05]}, "with_spin_orbit": {"sizes_of_spin_moments_μB": {"Fe": 1.62}}, "without_it_on_the_same_k_points": {"sizes_of_spin_moments_μB": {"Fe": 1.63}}, "list_of_orders": [{"order": "the ground state's order (spins opposed in all of the Fe–Fe pairs at 2.88 Å and none at 7.36 Å)", "energy_meV_per_magnetic_atom": -26}, {"order": "spins opposed in all of the Fe–Fe pairs at 2.88 Å and all at 7.36 Å", "energy_meV_per_magnetic_atom": -22}, {"order": "spins opposed in all of the Fe–Fe pairs at 2.88 Å and half at 7.36 Å", "energy_meV_per_magnetic_atom": -18.5}, {"order": "spins opposed in half of the Fe–Fe pairs at 2.88 Å and none at 7.36 Å", "energy_meV_per_magnetic_atom": -17.3}, {"order": "parallel spins", "energy_meV_per_magnetic_atom": 0}]}, "ground_state": {"method": "r²SCAN", "program": "dft", "energy_above_hull_meV_per_atom": 111}, "notes_on_the_results": {"notes": ["By their coarse meshes of k-points, the list's energies can be several meV off.", "Spins are opposed in all of the Fe–Fe pairs at 2.87 Å and in none at 4.06 Å. The spins form alternating (110) layers, 2.0 Å apart.", "This is the lowest state found from 14 collinear starts. The list's distances and energies, per Fe, are from rougher runs with fewer k-points, on the structure relaxed from parallel spins. With the two compared states relaxed and with the full k-points, this state lies 27 meV per Fe below parallel spins. The list leaves out further states, from −12.3 up."]}}